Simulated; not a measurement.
{"formula": "ZnSnAs2", "space_group": "P-4m2", "property": "Seebeck coefficient against doping and temperature", "of": {"carriers": "electrons"}, "method": {"name": "Boltzmann equation at a constant relaxation time, on HSE06's bands with spin–orbit coupling, as our own script fitted them to its levels and r²SCAN's", "program": "The DFT code and BoltzTraP2 26.3.1", "known_error": "In our tests on five undoped semimetals at 300 K, it had the wrong sign in two, and missed the measured coefficients by 8 to 79 μV/K, while it gave another, Fe₂VAl, a false gap of about 1 eV. In later tests with the DFT code on ScAs and WSi₂, whose bands overlap by over 1 eV, it had the right signs, and missed their small coefficients by up to 7 μV/K. In our tests on 16 doped crystals with gaps under 1 eV in r²SCAN, it missed 66 measured coefficients by 20 μV/K in the median, and nine in ten by under 70."}, "notes": ["BoltzTraP2 interpolated the bands from 197 k-points that symmetry leaves distinct, and misses further points near the edges by about 1 meV.", "Each mass is that of one parabolic band with as many electrons and the same conductivity or Seebeck coefficient. Those are of the electrons alone, and count the undoped crystal's own among them.", "The values without an axis are for grains of all orientations side by side.", "While one sign of carrier conducts, the coefficient depends on how the relaxation time changes with energy, and not on its length. The second set of values has scattering in proportion to the density of states, which in doped crystals missed measurements by more, nearly always falling short, and sometimes had the wrong sign.", "Doping only moves the Fermi level in the static crystal's bands, which is crude at 10²¹ per cm³. Phonon drag and polarons are left out, and whether the crystal can be so doped or so heated isn't calculated.", "The remaining notes are on the crystal's structure and ground state.", "The ground state's two gaps alone don't show whether spin–orbit coupling has inverted the bands."], "caution": "Some of these results are doubtful; see the notes after them.", "values": {"net_doping_per_cm3": [1e+18, 1e+19, 1e+20, 1e+21], "seebeck_coefficient_microvolt_per_K": {"300 K": [-169, -108, -41, null], "600 K": [-328, -188, -80, null], "900 K": [-288, -250, -117, null]}, "seebeck_coefficient_with_scattering_by_density_of_states_microvolt_per_K": {"300 K": [-68, 16, -13, null], "600 K": [-174, -33, -25, null], "900 K": [-213, -92, -34, null]}, "seebeck_coefficient_by_axis_microvolt_per_K": {"a": {"300 K": [-166, -106, -41, null], "600 K": [-325, -186, -81, null], "900 K": [-291, -249, -118, null]}, "c": {"300 K": [-178, -115, -39, null], "600 K": [-339, -194, -77, null], "900 K": [-278, -252, -113, null]}}, "conductivity_over_relaxation_time_1e18_per_ohm_m_s": {"300 K": [0.43, 2.6, 17, null], "600 K": [0.29, 2.4, 16, null], "900 K": [0.4, 2.1, 16, null]}, "conductivity_over_relaxation_time_by_axis_1e18_per_ohm_m_s": {"a": {"300 K": [0.5, 3.0, 19, null], "600 K": [0.33, 2.6, 18, null], "900 K": [0.45, 2.3, 17, null]}, "c": {"300 K": [0.3, 2.0, 14, null], "600 K": [0.22, 1.8, 13, null], "900 K": [0.32, 1.6, 12, null]}}, "undoped_seebeck_coefficient_microvolt_per_K": {"300 K": -523, "600 K": -293, "900 K": -202}, "undoped_seebeck_coefficient_with_scattering_by_density_of_states_microvolt_per_K": {"300 K": -708, "600 K": -355, "900 K": -240}, "undoped_seebeck_coefficient_by_axis_microvolt_per_K": {"a": {"300 K": -519, "600 K": -298, "900 K": -211}, "c": {"300 K": -537, "600 K": -277, "900 K": -177}}, "undoped_conductivity_over_relaxation_time_1e18_per_ohm_m_s": {"300 K": 0.00015, "600 K": 0.033, "900 K": 0.29}, "undoped_conductivity_over_relaxation_time_by_axis_1e18_per_ohm_m_s": {"a": {"300 K": 0.00018, "600 K": 0.038, "900 K": 0.33}, "c": {"300 K": 0.0001, "600 K": 0.025, "900 K": 0.23}}, "undoped_carriers_of_each_sign_per_cm3": {"300 K": 250000000000000.0, "600 K": 8.8e+16, "900 K": 1e+18}, "fermi_level_above_the_conduction_band_bottom_eV": {"300 K": [0.05, 0.16, 0.36, null], "600 K": [-0.02, 0.12, 0.35, null], "900 K": [-0.09, 0.06, 0.32, null]}, "conductivity_mass_in_electron_masses": {"300 K": [0.066, 0.11, 0.17, null], "600 K": [0.096, 0.12, 0.17, null], "900 K": [0.13, 0.14, 0.18, null]}, "seebeck_mass_in_electron_masses": {"300 K": [0.073, 0.18, 0.29, null], "600 K": [0.14, 0.2, 0.3, null], "900 K": [0.21, 0.23, 0.31, null]}, "highest_power_factor_over_relaxation_time_1e10_W_per_m_K2_s": {"300 K": 3.4, "600 K": 11, "900 K": 22}, "doping_at_that_power_factor_per_cm3": {"300 K": 2e+19, "600 K": 5e+19, "900 K": 3e+20}, "seebeck_coefficient_at_that_power_factor_microvolt_per_K": {"300 K": -85, "600 K": -106, "900 K": -82}, "with_a_coefficient_of_at_least_100_microvolt_per_K": {"highest_power_factor_over_relaxation_time_1e10_W_per_m_K2_s": {"300 K": 3.3, "900 K": 22}, "doping_at_that_power_factor_per_cm3": {"300 K": 1e+19, "900 K": 1e+20}, "seebeck_coefficient_at_that_power_factor_microvolt_per_K": {"300 K": -101, "900 K": -100}}, "gap_of_these_bands_eV": 0.42}, "structure": {"cell": {"a": 4.143, "c": 5.81}, "sites": [["Zn", "1a", 0, 0, 0], ["Sn", "1c", 0.5, 0.5, 0.5], ["As", "2g", 0, 0.5, 0.2244]], "relaxed_in": "r²SCAN+rVV10", "starting_structure": "a calculated one from the Materials Project"}, "ground_state": {"method": "r²SCAN+rVV10", "program": "dft", "energy_above_hull_meV_per_atom": 0, "magnetic_order": "none"}, "notes_on_the_results": {"notes": ["The bands are r²SCAN's, corrected by a fit to HSE06's own levels at 63 k-points. Near the edges the fit misses a point that is left out of it by about 4 meV, on average.", "The bands have a gap of 0.42 eV, against a gap of 0.08 eV in r²SCAN with spin–orbit coupling.", "Within 0.3 eV of their bottom, the conduction bands have minima at Γ (one valley) and at R (2 valleys, 0.12 eV higher). Valleys with a barrier of under 15 meV between them count as one.", "The undoped crystal's own electrons and holes change the coefficient by 10 μV/K or more up to 10¹⁸ per cm³ at 900 K, and the second set's often at heavier doping and lower temperature too. Those values hang on the gap, and on giving electrons and holes the same relaxation time.", "The undoped values hang on the gap, and the coefficient above all on the assumption that electrons and holes have the same relaxation time. At 300 and 600 K they hold only for a perfect crystal, since a real one's defects can outnumber so few carriers.", "A null Seebeck coefficient at one doping is where the Fermi level would lie over 0.5 eV beyond the gap, which wasn't calculated.", "The highest power factor is sought among the dopings of 10¹⁷ to 10²¹ per cm³ that give the coefficient the carriers' own sign, and leave the Fermi level within 0.5 eV of the gap. At 900 K it is still rising at one of those limits. At 300 and 900 K its coefficient is under 100 μV/K in size, so the carriers' own conduction of heat would leave a poor thermoelectric.", "The remaining notes are on the crystal's structure and ground state.", "In r²SCAN+rVV10, a gap as narrow as this crystal's is often half the real one, or less."]}, "run_times": {"this_property": ["r²SCAN single point, 2 runs (4 atoms): 4 s (96 k-points) and 7 s (392 k-points) on 4 vCPUs (AMD EPYC).", "r²SCAN single point with band energies, 3 runs (4 atoms, 216 k-points): from 6 s (bands at 14 k-points) to 12 s (bands at 138 k-points) on 4 vCPUs (AMD EPYC), summing to 24 s.", "r²SCAN+SOC single point with band energies, 6 runs (4 atoms, 245 k-points): from 11 s (bands at 4 k-points) to 21 s (bands at 50 k-points) on 4 vCPUs (AMD EPYC), summing to 86 s.", "r²SCAN+SOC single point with band energies, 2 runs (4 atoms, 245 k-points): 10 s (bands at 73 k-points) and 12 s (bands at 85 k-points) on 16 vCPUs (AMD EPYC).", "Gaussian-process model of a hybrid's correction to the bands, 3 runs: 1 to 2 s each on 4 vCPUs (AMD EPYC), summing to 5 s.", "HSE06+SOC single point with band energies, 2 runs (4 atoms, 64 k-points, light settings): 49 s (bands at 20 k-points) and 58 s (bands at 28 k-points) on 16 vCPUs (AMD EPYC).", "BoltzTraP2, band interpolation and Boltzmann transport (4 atoms, 8 bands, 197 irreducible k-points): 17 s on 4 vCPUs (AMD EPYC).", "BoltzTraP2, band interpolation and search for valleys (4 atoms, 8 bands, 197 irreducible k-points): 18 s on 4 vCPUs (AMD EPYC).", "Together these used 45 vCPU-minutes."]}}